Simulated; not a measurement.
{"formula": "Cs2CuAuBr2Cl4", "space_group": "I4/mmm", "property": "effective masses", "method": {"name": "r²SCAN+rVV10 without spin–orbit coupling or phonons, as the bare bands' conductivity masses, averaged over each edge's carriers at 300 K", "program": "The DFT code and BoltzTraP2 26.3.1", "known_error": "We have no test on the edges of a gap that may lie between d levels, whose masses depend strongly on the functional."}, "notes": ["A carrier's mass is the harmonic mean over directions.", "The distance to the next band is the least at one k-point, among the states within 0.1 eV of the edge.", "Spin–orbit coupling on its heavy atoms can change the masses markedly.", "Values are capped at 50 mₑ. A heavier mass is only rough, and the interpolation's noise can make it far too light.", "Coordinates of k are in the reciprocal axes of the conventional cell.", "The remaining notes are on the crystal's structure and ground state.", "r²SCAN binds monovalent Cu in halides too weakly against divalent Cu and the metal, by 0.3 to 0.5 eV for each Cu atom in our tests against measurement. So it makes the real CuCl, CuBr and CuI unstable, and halides with less Cu too stable.", "r²SCAN+rVV10 puts Cu's and Ag's filled d levels too high, so such a compound's gap is typically 1 to 2 eV too narrow, and can close."], "caution": "Some of these results are doubtful; see the notes after them.", "values": {"electron_mass_mₑ": 0.38, "electron_masses_by_direction_mₑ": {"in the ab plane": 0.25, "along c": "over 50"}, "electron_density_of_states_mass_mₑ": 2.3, "effective_density_of_conduction_states_at_300_K_per_cm3": 8.8e+19, "conduction_bottom_at": "near k = (0.5, 0, 0)", "distance_to_the_next_conduction_band_eV": 3.1, "hole_mass_mₑ": 0.39, "hole_masses_by_direction_mₑ": {"in the ab plane": 0.31, "along c": 0.85}, "hole_density_of_states_mass_mₑ": 1.3, "effective_density_of_valence_states_at_300_K_per_cm3": 3.5e+19, "valence_top_at": "near k = (0.33, 0, 0)", "distance_to_the_next_valence_band_eV": 0.65}, "structure": {"cell": {"a": 7.201, "c": 11.006}, "sites": [["Cs", "4d", 0, 0.5, 0.25], ["Cu", "2a", 0, 0, 0], ["Au", "2b", 0, 0, 0.5], ["Br", "4e", 0, 0, 0.2089], ["Cl", "8h", 0.2677, 0.2677, 0]], "relaxed_in": "r²SCAN+rVV10", "starting_structure": "a calculated one from the Open Quantum Materials Database"}, "ground_state": {"method": "r²SCAN+rVV10", "program": "dft", "energy_above_hull_meV_per_atom": 30, "magnetic_order": "none"}, "notes_on_the_results": {"notes": ["Electrons, whose edge lies at a point near k = (0.5, 0, 0): 0.25 mₑ in the ab plane and 210 along c, with a harmonic mean of 0.38. Their density-of-states mass, with all bands and valleys, is 2.30 mₑ. At the edge's own wavevector, the next band lies 3.57 eV higher. Among the states within 0.1 eV of the edge, that vertical distance falls to about 3.10 eV.", "The gap of these bands, 0.39 eV, is well under HSE06's with spin–orbit coupling, 0.92, but HSE06 can overstate the gaps of such compounds, so either may be the nearer."]}, "run_times": {"this_property": ["r²SCAN+rVV10 single point with band energies, 2 runs (10 atoms, 75 k-points): 14 s (bands at 2 k-points) and 16 s (bands at 27 k-points) on 4 vCPUs (Intel Xeon).", "r²SCAN+rVV10 single point with band energies, 5 runs (10 atoms, 75 k-points): from 15 s (bands at 249 k-points) to 24 s (bands at 149 k-points) on 16 vCPUs (Intel Xeon), summing to 92 s.", "BoltzTraP2, band interpolation and Boltzmann transport (10 atoms, 2 bands, 645 irreducible k-points): 14 s on 4 vCPUs (AMD EPYC).", "Together these used 27 vCPU-minutes."]}}